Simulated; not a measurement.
{"material": "amorphous SiO₂/largely crystalline HfO₂ with an oxide layer of 50% Ca and 50% Pr", "family": "dipole layers between amorphous silica and largely crystalline hafnia", "design": {"dopant": "Pr", "codopant": "Ca", "share": 50}, "added_cations_1e14_per_cm2": {"Ca": 3.63, "Pr": 3.63}, "method": "Learned potentials made this structure. NEP89 quenched the two films, and PET-MAD relaxed them, and then, with every mass set to 25 u, melted the middle of the stack at 5000 K, held it at 3200 K for 4.5 ps, cooled it to 1400 K in 9 ps and then to 100 K, and relaxed it. r²SCAN in our DFT code at 500 eV (PAW, Γ point, dipole correction) then relaxed it for up to 12 steps, towards 0.12 eV/Å. Atoms tagged 0 stayed where the potentials put them, and those tagged 2 moved as one body. The undoped stacks' and crystalline oxides' values were calculated beforehand in our DFT code, with the same PAW files. A threshold shift is the vacuum step of a blank, which is the same stack with a layer of HfO₂, less this stack's. The learned potential is poor for open 4f shells, so it melted La in place of Pr, and only the DFT relaxation tells the two apart. There Pr is trivalent, with its 4f electrons held in the core, so their levels are left out of the gap.", "check_against_measurements": "This method missed its check: for six elements, differences between mean shifts were 0.32 V off, where 0.25 was allowed and predicting no change gives 0.44. That supports a large change's direction, and not its size. The other quantities are unchecked. No measured shift was compared for Ca. No measured shift was compared for Pr.", "limits": "There is no silicon channel, gate metal or fixed charge, and the layer was put at the interface by hand. The potentials have no explicit long-range electrostatics. PET-MAD's energies favour large dipoles more than r²SCAN's do, so it probably exaggerates differences between layers. The slab's free faces can set its gap. The melt's height is fixed by an assumed volume for each oxide, which the added thickness mostly repeats.", "note": "This is one small glass. Its step scatters from glass to glass by 0.6 to 1.2 V, depending on the layer, so only the mean of many is a prediction. A state's shares are as our DFT code divides it among the atoms, and another division would give other shares.", "caution": "Some of these results are doubtful; see the notes after them.", "zero_of_the_shifts": "The blank only adds HfO₂ to HfO₂, which should shift nothing, yet its vacuum step lies 0.26 ± 0.05 V from that of the stack with no layer, for an unknown cause. So the zero of these shifts is unsure by about that much, and those from the blank were mostly more negative than the measured ones.", "threshold_shift_of_all_cells_V": {"mean": -0.807, "standard_error": 0.086, "cells": 125, "mean_from_the_stack_with_no_layer": -0.549}, "r2SCAN": {"vacuum_step_hafnia_less_silica_eV": 0.887, "slab_gap_eV": 2.922, "highest_filled_state_shares": {"O": 0.96, "Si": 0.0, "Hf": 0.04, "Ca": 0.0, "Pr": 0.0}, "lowest_empty_state_shares": {"O": 0.6, "Si": 0.16, "Hf": 0.0, "Ca": 0.02, "Pr": 0.21}, "threshold_shift_V": -2.349, "largest_force_left_eV_per_angstrom": 0.085, "dopants": {"Ca": {"effective_coordination_number": 4.32, "oxygen_bond_angstrom": 2.302, "share_of_its_oxygens_on_Si": 0.38, "share_of_its_oxygens_on_Hf": 0.62}, "Pr": {"effective_coordination_number": 4.64, "oxygen_bond_angstrom": 2.348, "share_of_its_oxygens_on_Si": 0.16, "share_of_its_oxygens_on_Hf": 0.79}}, "Si_O_Si_bridges": 43, "oxygens_on_one_Si": 10, "O_O_bonds": 0}, "structure_from_the_learned_potentials": {"cell_angstrom": [10.5, 10.5, 29.0], "elements": "O Si O O O O O O O O O O O Si Si Si O O Si Si O O O O Si Si O Si Si O Si O Si O O O O Si O Si Si O O O Si O O O O O Si O O O O O O O Si O Si O Si O O Si Si Si Si O O O Hf O O Hf Hf O O O O O O O O O O O O Hf O O O Hf O Hf O O O O O O Hf O Hf O O Hf Hf Hf O O Hf O O O Hf Hf O O O O Hf O Hf Hf O Hf O Hf O Hf O O Hf Hf O O O Hf O O O Hf Ca O Ca O Pr O O O O Pr Ca O Pr O O O Ca Pr", "tags": "011001110001000011001101111100011001001110000010100101100001111000110011111211222221112122211112112122211122112122221122112121221122211222111212111111111111111111", "positions_angstrom": [[9.02, 7.674, 6.068], [7.998, 8.376, 13.393], [3.238, 7.655, 10.748], [6.569, 7.898, 8.678], [5.704, 0.952, 7.72], [3.137, 9.236, 12.781], [8.318, 9.064, 14.816], [2.314, 1.869, 9.746], [7.184, 9.766, 6.13], [5.627, 4.313, 5.502], [6.888, 3.154, 7.387], [1.114, 3.415, 11.591], [9.786, 10.264, 6.028], [10.114, 6.482, 6.406], [3.222, 9.884, 6.348], [6.782, 3.162, 5.758], [6.254, 3.861, 11.9], [2.141, 6.086, 15.933], [4.653, 4.762, 6.768], [9.652, 3.538, 6.042], [5.502, 5.827, 10.277], [0.628, 7.854, 10.451], [3.261, 10.345, 7.9], [5.712, 2.568, 9.766], [4.995, 4.826, 11.491], [1.973, 7.073, 9.926], [2.202, 9.916, 10.248], [9.823, 7.423, 11.325], [9.175, 4.836, 8.664], [6.327, 1.685, 5.268], [5.993, 0.391, 6.196], [7.427, 9.945, 10.286], [3.386, 9.233, 11.219], [0.166, 2.249, 5.901], [3.303, 5.57, 6.343], [10.2, 5.921, 11.896], [5.41, 5.811, 7.734], [2.508, 6.942, 6.76], [4.873, 9.741, 10.833], [6.666, 2.531, 11.087], [7.832, 8.671, 9.369], [2.224, 7.022, 8.353], [3.272, 8.268, 6.268], [9.987, 6.098, 7.998], [8.67, 9.215, 6.558], [1.891, 0.118, 5.727], [8.585, 7.555, 10.276], [4.352, 3.371, 7.604], [6.266, 1.2, 11.931], [10.084, 5.055, 5.596], [0.534, 0.724, 6.43], [9.951, 4.282, 9.948], [1.067, 7.062, 6.049], [2.596, 1.511, 12.395], [4.701, 5.665, 12.836], [8.748, 9.251, 8.18], [8.274, 3.358, 5.187], [9.363, 3.619, 7.626], [5.638, 2.512, 8.193], [3.732, 3.792, 11.167], [6.3, 10.158, 11.473], [8.19, 2.454, 10.683], [0.52, 4.811, 11.023], [4.597, 10.316, 5.628], [0.81, 0.624, 8.06], [6.348, 6.304, 8.933], [2.61, 2.604, 11.268], [0.977, 7.322, 15.932], [2.168, 0.381, 8.95], [7.698, 5.417, 8.928], [7.436, 6.88, 13.375], [1.803, 5.541, 10.394], [8.348, 8.06, 16.698], [3.826, 8.004, 17.696], [9.417, 8.412, 12.522], [2.006, 0.836, 23.381], [2.073, 8.39, 19.024], [0.233, 8.777, 20.038], [3.755, 7.235, 23.812], [3.755, 10.042, 23.753], [7.254, 10.044, 23.761], [7.257, 1.985, 23.811], [3.756, 4.792, 23.758], [1.154, 8.286, 17.226], [7.281, 3.835, 20.206], [5.876, 6.451, 19.088], [8.996, 4.839, 21.805], [1.948, 2.773, 18.099], [9.004, 7.56, 21.997], [9.005, 0.838, 23.383], [5.504, 10.087, 21.799], [6.795, 9.286, 12.722], [9.146, 9.872, 17.389], [5.49, 8.484, 19.12], [3.755, 8.463, 20.17], [2.006, 6.086, 23.385], [9.118, 4.542, 18.046], [7.406, 6.295, 16.046], [8.994, 10.087, 21.799], [7.185, 4.029, 14.838], [7.253, 4.794, 23.766], [5.504, 4.838, 21.804], [5.507, 0.837, 23.385], [3.798, 3.213, 20.118], [5.452, 4.622, 19.605], [7.19, 8.974, 20.146], [3.755, 1.983, 23.811], [0.256, 3.423, 22.285], [5.96, 2.853, 16.167], [2.055, 4.296, 19.5], [2.003, 4.834, 21.803], [6.408, 1.08, 15.354], [3.757, 8.672, 22.282], [2.006, 2.308, 21.993], [5.506, 7.56, 22.0], [2.003, 10.083, 21.798], [3.933, 6.214, 16.795], [8.206, 2.865, 18.731], [0.253, 10.042, 23.751], [0.256, 7.235, 23.811], [4.097, 1.792, 16.614], [9.104, 1.18, 19.202], [0.256, 8.672, 22.281], [4.828, 4.594, 15.758], [7.256, 3.428, 22.288], [8.947, 9.608, 19.441], [7.257, 7.236, 23.813], [3.756, 3.423, 22.285], [0.242, 3.788, 20.142], [6.146, 5.784, 14.478], [0.257, 1.983, 23.81], [9.004, 6.089, 23.388], [5.508, 2.31, 21.999], [3.777, 4.996, 18.38], [8.846, 4.695, 16.038], [5.506, 6.088, 23.389], [9.006, 2.311, 21.997], [0.254, 4.793, 23.756], [5.061, 0.01, 18.451], [3.688, 1.486, 18.558], [2.373, 10.49, 18.64], [2.005, 7.557, 21.995], [8.762, 7.65, 18.587], [7.255, 8.677, 22.285], [0.51, 0.757, 17.738], [1.288, 8.132, 14.577], [3.081, 7.14, 13.602], [9.974, 6.639, 16.034], [8.942, 1.213, 14.962], [4.792, 7.21, 15.157], [6.498, 8.667, 17.254], [0.716, 1.047, 15.551], [9.903, 0.797, 12.827], [9.686, 6.017, 19.819], [1.361, 10.362, 13.705], [8.06, 2.674, 16.722], [10.072, 1.421, 10.85], [1.516, 6.26, 19.218], [10.212, 3.666, 15.165], [6.033, 3.127, 18.202], [1.786, 3.04, 15.772], [5.048, 9.918, 16.103]]}, "structure_after_r2SCAN": {"cell_angstrom": [10.5, 10.5, 29.0], "elements": "O Si O O O O O O O O O O O Si Si Si O O Si Si O O O O Si Si O Si Si O Si O Si O O O O Si O Si Si O O O Si O O O O O Si O O O O O O O Si O Si O Si O O Si Si Si Si O O O Hf O O Hf Hf O O O O O O O O O O O O Hf O O O Hf O Hf O O O O O O Hf O Hf O O Hf Hf Hf O O Hf O O O Hf Hf O O O O Hf O Hf Hf O Hf O Hf O Hf O O Hf Hf O O O Hf O O O Hf Ca O Ca O Pr O O O O Pr Ca O Pr O O O Ca Pr", "tags": "011001110001000011001101111100011001001110000010100101100001111000110011111211222221112122211112112122211122112122221122112121221122211222111212111111111111111111", "positions_angstrom": [[9.02, 7.674, 6.068], [7.979, 8.351, 13.322], [3.253, 7.698, 10.713], [6.569, 7.898, 8.678], [5.704, 0.952, 7.72], [3.19, 9.252, 12.777], [8.288, 8.985, 14.769], [2.365, 1.88, 9.699], [7.184, 9.766, 6.13], [5.627, 4.313, 5.502], [6.888, 3.154, 7.387], [1.155, 3.432, 11.559], [9.786, 10.264, 6.028], [10.114, 6.482, 6.406], [3.222, 9.884, 6.348], [6.782, 3.162, 5.758], [6.331, 3.876, 11.857], [2.309, 6.154, 15.893], [4.653, 4.762, 6.768], [9.652, 3.538, 6.042], [5.507, 5.835, 10.271], [0.628, 7.852, 10.422], [3.261, 10.345, 7.9], [5.813, 2.576, 9.751], [5.044, 4.817, 11.487], [1.987, 7.086, 9.929], [2.174, 9.94, 10.259], [9.826, 7.421, 11.308], [9.175, 4.836, 8.664], [6.327, 1.685, 5.268], [5.993, 0.391, 6.196], [7.411, 9.943, 10.264], [3.388, 9.265, 11.215], [0.166, 2.249, 5.901], [3.303, 5.57, 6.343], [10.22, 5.935, 11.897], [5.41, 5.811, 7.734], [2.508, 6.942, 6.76], [4.856, 9.794, 10.784], [6.759, 2.521, 11.09], [7.83, 8.67, 9.368], [2.224, 7.022, 8.353], [3.272, 8.268, 6.268], [9.987, 6.098, 7.998], [8.67, 9.215, 6.558], [1.891, 0.118, 5.727], [8.596, 7.542, 10.244], [4.352, 3.371, 7.604], [6.258, 1.208, 11.909], [10.084, 5.055, 5.596], [0.534, 0.724, 6.43], [9.964, 4.328, 9.947], [1.067, 7.062, 6.049], [2.559, 1.499, 12.321], [4.734, 5.633, 12.832], [8.748, 9.251, 8.18], [8.274, 3.358, 5.187], [9.363, 3.619, 7.626], [5.638, 2.512, 8.193], [3.788, 3.77, 11.143], [6.288, 10.17, 11.448], [8.298, 2.39, 10.764], [0.541, 4.832, 11.018], [4.597, 10.316, 5.628], [0.81, 0.624, 8.06], [6.348, 6.304, 8.933], [2.648, 2.613, 11.218], [1.113, 7.35, 15.934], [2.168, 0.381, 8.95], [7.698, 5.417, 8.928], [7.474, 6.842, 13.23], [1.833, 5.555, 10.4], [8.484, 7.998, 16.669], [3.993, 8.024, 17.656], [9.405, 8.444, 12.465], [2.202, 0.837, 23.308], [2.251, 8.421, 19.006], [0.416, 8.827, 19.971], [3.951, 7.236, 23.74], [3.951, 10.043, 23.681], [7.45, 10.045, 23.688], [7.453, 1.986, 23.739], [3.951, 4.794, 23.686], [1.319, 8.305, 17.22], [7.47, 3.836, 20.131], [6.07, 6.446, 19.035], [9.191, 4.84, 21.732], [2.172, 2.771, 18.094], [9.2, 7.562, 21.925], [9.2, 0.84, 23.311], [5.7, 10.088, 21.727], [6.766, 9.263, 12.676], [9.278, 9.897, 17.229], [5.682, 8.484, 19.098], [3.942, 8.438, 20.115], [2.202, 6.088, 23.313], [9.242, 4.575, 17.968], [7.562, 6.284, 15.931], [9.19, 10.089, 21.726], [7.314, 4.017, 14.75], [7.449, 4.796, 23.694], [5.7, 4.84, 21.731], [5.702, 0.839, 23.312], [4.013, 3.222, 20.05], [5.644, 4.622, 19.548], [7.385, 8.992, 20.087], [3.951, 1.984, 23.738], [0.452, 3.425, 22.213], [6.141, 2.825, 16.078], [2.243, 4.326, 19.489], [2.199, 4.836, 21.73], [6.569, 1.03, 15.321], [3.953, 8.674, 22.21], [2.202, 2.309, 21.921], [5.701, 7.561, 21.927], [2.199, 10.085, 21.725], [4.096, 6.236, 16.768], [8.368, 2.887, 18.642], [0.449, 10.044, 23.678], [0.452, 7.236, 23.738], [4.271, 1.78, 16.55], [9.245, 1.184, 19.104], [0.452, 8.673, 22.208], [4.97, 4.596, 15.725], [7.451, 3.43, 22.215], [9.122, 9.622, 19.38], [7.453, 7.238, 23.741], [3.952, 3.425, 22.212], [0.418, 3.78, 20.049], [6.263, 5.759, 14.449], [0.453, 1.985, 23.737], [9.2, 6.09, 23.316], [5.704, 2.312, 21.926], [3.939, 5.039, 18.355], [9.022, 4.667, 15.938], [5.702, 6.089, 23.316], [9.201, 2.313, 21.924], [0.45, 4.794, 23.684], [5.261, 0.009, 18.408], [3.902, 1.52, 18.508], [2.606, 10.505, 18.61], [2.201, 7.559, 21.923], [8.957, 7.691, 18.54], [7.451, 8.678, 22.212], [0.74, 0.853, 17.846], [1.378, 8.18, 14.577], [3.181, 7.161, 13.643], [10.118, 6.67, 16.022], [9.027, 0.823, 15.245], [4.945, 7.253, 15.121], [6.656, 8.609, 17.237], [0.9, 1.102, 15.674], [9.99, 0.667, 13.088], [9.87, 5.998, 19.76], [1.528, 10.411, 13.88], [8.265, 2.661, 16.619], [10.222, 1.388, 11.145], [1.657, 6.268, 19.191], [10.537, 3.908, 15.12], [6.222, 3.129, 18.11], [1.978, 3.073, 15.792], [5.167, 9.864, 16.122]]}, "notes_on_the_results": {"known_limit": "Where our DFT code holds a lanthanide's 4f shell in the core, it uses pslibrary's PAW files with an added f projector. That projector was set by agreement with VASP, so a repeat in VASP isn't wholly independent. "}, "run_times": ["melt and quench of 2 cells with the learned potential PET-MAD, 64 runs (162 atoms): 2,072 to 5,404 s each on 4 vCPUs (AMD EPYC, Intel Xeon).", "r²SCAN relaxation in our DFT code, 126 runs (162 atoms): 146 to 1,388 s each on 16 vCPUs (AMD EPYC, Intel Xeon).", "HSE06 single point in our DFT code, 4 runs (162 atoms): 453 to 1,267 s each on 16 vCPUs (AMD EPYC, Intel Xeon)."]}